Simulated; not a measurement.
{"formula": "Cu2As2O7", "space_group": "C2/m", "property": "band gap and magnetic moments under pressure", "method": {"name": "r²SCAN, from cells of slightly less and more volume with the shape and atoms relaxed, at 0 K", "program": "dft", "known_error": "In our tests of r²SCAN on nine mostly stiff crystals without moments, the gap's dE/d ln V was on average 1.0 eV from the measured one and its dE/dP 7 meV per GPa, though a soft crystal's error per GPa can be many times that, and those tests say nothing of a magnet's slopes."}, "notes": ["The remaining notes are on the crystal's structure and ground state.", "A real form can lie above another if it is made at high pressure or temperature. DFT can also misrank two forms, as r²SCAN puts rutile above anatase, and hcp Co above bcc.", "r²SCAN can choose the wrong magnetic order, or give one to a crystal that really has none."], "caution": "The crystal's structure or ground state is in some doubt; see the notes after the results.", "structure": {"cell": {"a": 7.231, "b": 8.247, "c": 4.89, "beta": 111.35}, "sites": [["Cu", "4g", 0, 0.3136, 0], ["As", "4i", 0.2061, 0, 0.4049], ["O", "2c", 0, 0, 0.5], ["O", "4i", 0.3982, 0, 0.7334], ["O", "8j", 0.2072, 0.1676, 0.2158]], "relaxed_in": "r²SCAN", "starting_structure": "a measured one from the Crystallography Open Database"}, "values": {"gap_slope_with_pressure_meV_per_GPa": -71.0, "gap_slope_with_log_volume_eV": 4.5, "least_direct_gap_slope_with_log_volume_eV": 4.63, "log_moment_slope_with_log_volume": 0.01, "hydrostatic_bulk_modulus_GPa": 63.3}, "ground_state": {"method": "r²SCAN", "program": "dft", "energy_above_hull_meV_per_atom": 12, "band_gap_eV": 1.47, "magnetic_order": "antiferromagnetic"}, "notes_on_the_results": {"notes": ["With 2% less and more volume (steps of 0.02 in ln V), and the shape and atoms relaxed, in the same magnetic order, the pressure changes by +1.40 and −1.13 GPa, which is a bulk modulus of 63.3 GPa. Each 1% of volume changes a by 0.77%, b by 0.13% and c by 0.33%, and the angles too.", "The r²SCAN gap changes by −93 meV when squeezed and by +87 meV when stretched, so dE/d ln V is 4.50 eV and dE/dP is −71.0 meV per GPa.", "The least direct gap changes by −96 meV when squeezed and by +89 meV when stretched, so its dE/d ln V is 4.63 eV and its dE/dP is −73.2 meV per GPa.", "The integral of the spin density's size, which is 0.18 μB per atom, changes by −0.04% when squeezed and by +0.01% when stretched, so d ln m/d ln V is 0.01.", "The remaining notes are on the crystal's structure and ground state.", "Another structure of this formula, a measured one (COD 4505377) in space group C2/c, lies 10 meV per atom below the crystal.", "Without a U, the gap in r²SCAN of a compound with moments on an open d shell can be several times too narrow."]}, "run_times": {"this_property": ["r²SCAN relaxation in a fixed cell, 7 runs (22 atoms, 144 k-points, spin-polarised): from 25 s (1 step) to 39 s (5 steps) on 16 vCPUs (AMD EPYC), summing to 3.7 min.", "r²SCAN single point with band energies, 3 runs (22 atoms, 144 k-points, bands at 65 k-points, spin-polarised): 27 to 34 s each on 16 vCPUs (AMD EPYC), summing to 89 s.", "Together these used 83 vCPU-minutes."]}}